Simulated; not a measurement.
{"formula": "Na4O(CO3)", "space_group": "P1", "property": "spin–orbit splittings at the band edges", "method": {"name": "r²SCAN with spin–orbit coupling", "program": "dft", "known_error": "In our tests on 11 semiconductors with no atom heavier than tellurium, r²SCAN's split-off energies were typically 5% under the measured ones (in Carrier and Wei, arXiv:cond-mat/0403409), while its gaps are usually too narrow, and its spin splittings have had only one test against measurement (Sakano et al., arXiv:1205.3005)."}, "notes": ["The bands, and so the gap, were made self-consistent with spin–orbit coupling, with no atom moved.", "Coordinates of k are in the reciprocal axes of the conventional cell.", "The remaining notes are on the crystal's structure and ground state.", "The gap in r²SCAN is typically 20 to 30% too narrow, by our tests."], "caution": "The crystal's structure or ground state is in some doubt; see the notes after the results.", "values": {"r²SCAN_gap_without_the_coupling_eV": 2.29, "r²SCAN_gap_with_the_coupling_eV": 2.29, "valence_top_at": "zone-boundary point k = (0, 0, 0.5)", "conduction_bottom_at": "Γ", "valence_spin_splitting_meV": 0, "valence_spin_splitting_coefficient_α_eV_Å": "under 0.05", "conduction_spin_splitting_meV": 0, "conduction_spin_splitting_coefficient_α_eV_Å": "under 0.05"}, "structure": {"cell": {"a": 3.602, "b": 5.579, "c": 6.472, "alpha": 88.29, "beta": 81.78, "gamma": 79.68}, "sites": [["Na", "1a", 0, 0, 0], ["Na", "1a", 0.118, 0.3521, 0.376], ["Na", "1a", 0.4561, 0.425, 0.7805], ["Na", "1a", 0.631, -0.027, 0.5773], ["C", "1a", 0.4517, 0.7372, 0.248], ["O", "1a", 0.0395, 0.1863, 0.6996], ["O", "1a", 0.5363, 0.6225, 0.4161], ["O", "1a", 0.4622, -0.0311, 0.2293], ["O", "1a", 0.3495, 0.6248, 0.1009]], "relaxed_in": "r²SCAN", "starting_structure": "a calculated one from the Alexandria database"}, "ground_state": {"method": "r²SCAN", "program": "dft", "energy_above_hull_meV_per_atom": 50, "magnetic_order": "none"}, "notes_on_the_results": {"notes": ["Without the coupling, neither edge is a threefold level that lies clear of the other bands, so no split-off energy is given.", "Spins at the valence edge: the band's two branches lie within 1 meV of each other. Near the zone-boundary point k = (0, 0, 0.5) they have no splitting that is linear in k, or one with a coefficient under 0.05 eV Å.", "Spins at the conduction edge: the band's two branches lie within 1 meV of each other. Near Γ they have no splitting that is linear in k, or one with a coefficient under 0.05 eV Å.", "The remaining notes are on the crystal's structure and ground state.", "The crystal's relaxation moved far from the starting structure."]}, "run_times": {"this_property": ["r²SCAN+SOC single point with band energies (9 atoms, 72 k-points, with a search for the band edges over many further k-points): 28 s on 16 vCPUs (Intel Xeon)."]}}